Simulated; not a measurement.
{"film": "amorphous Ga–Zn oxide (Ga:Zn = 1:1)", "defect": "one H in an oxygen vacancy", "method": "Plane-wave PAW DFT in VASP 6.6.1, with the potentials In_d, Ga_d_GW, Zn, O and H, at 450 eV, in a periodic amorphous cell of about 72 metal atoms, made self-consistent at the one k-point (¼, ¼, ¼). Each run begins with a rough one in PBEsol, which in a charged cell gives a BRMIX warning, as it starts from neutral atoms. Every run is a single point at a structure that r²SCAN relaxed in our DFT code, in a cell that a learned potential had quenched. A defect's structure is a minimum from a search about one site. It needn't be the lowest there, nor its charge the stable one. The cell has one defect for about 100 O, and a uniform background cancels any charge. Its O are matched to the perfect film's by the least movement, which also names any vacant site, and a distance from the defect is from the nearest of that site and its H. r²SCAN and LAK are meta-GGAs, and HSE06 is a screened hybrid. A shift is a core electron's binding energy, as XPS sees it, less its element's mean in the perfect cell. An initial-state shift has no hole, and is that of the depth of r²SCAN's 1s level, for the metals too. A shift with the hole comes from the cost in total energy of taking an electron from one atom's O 1s, In 3d, Ga 2p or Zn 2p shell and out of the cell, while the valence electrons relax, without spin, and the atoms and the other core electrons are held. That cost less the 1s level's depth is set against its mean over eight O, or two atoms of that metal, drawn at random from the perfect cell, and the difference is added to the initial-state shift. A defect's cell is aligned with the perfect one on the levels of the half of the atoms that lie furthest from the defect. The atoms described are any hydroxyl's O, the nearest metal to any H on metal and, where electrons are trapped, the nearby metal or pair of metals whose spheres gain most s electrons in r²SCAN. Beside an H, those must also match the metals that hold the electrons in our DFT code. If that leaves no O or no metal, the most changed one is added, which is that within 4 Å whose 1s level the defect moves most, up or down. In, Ga and Zn count as bonded to O within 2.65, 2.35 and 2.5 Å, and to H within 2.45, 2.2 and 2.25, and H to O within 1.3.", "film's_making": "The film is modelled by 8 cubic, periodic and stoichiometric cells of 162 atoms, with no surface and no hydrogen of their own. A learned potential cooled each from a melt, at 10 K/ps from 1,900 to 700 K, at no pressure. r²SCAN relaxed the cells to zero pressure, though a cube keeps a shear stress of about 1 GPa, and aged them: it put a vacancy (neutral, and +2) or a proton at each O, or a hydride beside each metal atom, relaxed, undid that and relaxed again, and kept any form that was over 0.04 eV lower with no O–O or metal–metal bond. A wider search can still find lower ones. A sputtered or ALD film isn't made so, and its structure may differ.", "known_errors": "An initial-state shift can have the wrong sign beside a defect: in our first 450 or so defects, r²SCAN's hole added 0.4 to 1.0 eV at a hydroxyl, and took 0.3 to 1.0 eV from a metal with trapped electrons, 0.2 ± 0.1 from a hydride's metal and 0.1 ± 0.2 from an O beside a vacancy. Beside a charged defect that was alone, with no free carriers, the shifts would be roughly 0.2 eV higher for each positive charge and lower for each negative one, which can be 100% of them, and that isn't added. The few drawn atoms leave the zero of the shifts with a hole unsure by about 0.04 eV, or 8% of a shift of 0.5 eV. In five defects' cells, a cutoff of 600 eV or four k-points moved r²SCAN's shifts by at most 0.01 eV, or 2% of their mean size. Between gases, such shifts were within about 5% of those of PySCF with all electrons, though each metal had only two or three gases. No larger cell was tried, and no second code has repeated a film.", "lab_check": "Against hydroxyls' measured O 1s shifts in eight crystalline hydroxides and oxyhydroxides, r²SCAN's were 14% (0.16 eV) off on average, mostly too small, which passes our bar of 25%. LAK's and HSE06's were 12% off. In amorphous InGaZnO₄, ZnGa₂O₄ and ZnAl₂O₄, seven separations of O 1s from a metal's line, less the same in that metal's own oxide, were 92% (0.23 eV) off in r²SCAN, which misses that bar, though the sources themselves scatter by 0.1 to 0.3 eV. The shifts of metal–metal bonds in GaSe and InSe had the right sign and were 33% too small, but are too few for a test. No shift at a vacancy or a hydride was checked.", "series": "XPS shifts: single H atoms in oxygen vacancies in amorphous Ga–Zn oxide (Ga:Zn = 1:1)", "cell": {"name": "cell 4, site 72", "atoms_with_no_defect": "Ga36 Zn36 O90", "side_Å": 12.64, "film's_density_g/cm³": 5.17}, "charge": "−1", "hydrogen_is": "H on metal", "metals_about_the_vacant_site_in_the_perfect_film": "Ga2Zn", "atoms_within_4_Å_of_the_defect_or_described_below,_by_their_numbers_in_this_cell,_xyz_in_Å": "the vacant site: 0.26 -0.04 0.04; H 161: 0.00 0.00 0.00; Ga 13: -1.41 0.69 -0.52; Zn 39: 1.29 1.18 -0.57; Zn 62: -0.96 -1.01 1.97; O 120: 0.07 1.32 -2.09; O 124: 2.46 0.64 0.97; O 98: -2.20 0.27 1.13; O 142: 2.11 -2.24 0.65; O 110: 0.80 -0.79 2.86; Zn 42: 0.59 -3.06 -0.04; O 130: -2.58 0.06 -1.74; O 73: -1.65 2.58 -0.63; Ga 19: 2.48 -1.04 2.02; O 128: 1.31 3.11 0.11; O 138: -0.71 -2.92 1.45; Zn 68: 2.02 2.42 1.84; O 106: 3.10 1.57 -1.47; Ga 1: 0.00 0.41 -3.64; Ga 15: 4.00 0.62 -0.12; O 145: 0.68 2.08 3.23; Ga 0: -0.65 3.16 -2.17; O 159: -0.11 -3.56 -1.70; Zn 63: 4.53 -0.84 3.34", "about_this_form": ["Its H is bonded as at charge +1, and metals nearby trap the two further electrons. Except in Ga-rich films with no In, such forms nearly always lie over their site's form at +1 in HSE06, even with the Fermi level at the conduction edge.", "The film doesn't go back once this defect is undone, so its changes include a lasting rearrangement."], "atoms": [{"line": "O 1s of atom 130", "is": "the most changed O within 4 Å", "neighbours_(and_how_many_O_each_metal_has)": "Ga at 1.81 Å (4 O), Zn at 1.93 Å (4 O), Zn at 1.98 Å (5 O)", "from_the_defect_Å": 3.11, "in_the_perfect_film": "Ga at 1.89 Å (4 O), Ga at 1.90 Å (4 O), Zn at 2.14 Å (4 O), Zn at 2.28 Å (5 O)", "moved_from_there_Å": 0.38, "initial-state_shift_in_r²SCAN_eV": -0.65, "of_which_the_change_from_the_perfect_film_eV": -1.13, "shift_with_the_hole_eV": {"r²SCAN": -0.64, "LAK": -0.63, "HSE06": -0.67}}, {"line": "Ga 2p of atom 13", "is": "the nearest metal to an H on metal", "neighbours": "O at 1.81, 1.88, 1.90 and 2.25 Å; H at 1.66 Å; nearest metal Zn at 2.75 Å", "from_the_defect_Å": 1.66, "in_the_perfect_film": "O at 1.84, 1.85, 1.85 and 1.89 Å; nearest metal Zn at 2.84 Å", "moved_from_there_Å": 0.11, "initial-state_shift_in_r²SCAN_eV": 0.02, "of_which_the_change_from_the_perfect_film_eV": -0.1, "shift_with_the_hole_eV": {"r²SCAN": -0.1, "LAK": -0.1, "HSE06": -0.13}}, {"line": "Ga 2p of atom 19", "is": "a metal with a share of the trapped electrons", "neighbours": "O at 1.86, 1.90 and 1.98 Å; nearest metal Zn at 2.44 Å", "from_the_defect_Å": 3.14, "in_the_perfect_film": "O at 1.78, 1.83, 1.84 and 1.89 Å; nearest metal Zn at 2.81 Å", "moved_from_there_Å": 1.28, "s_electrons_gained_in_r²SCAN": 0.11, "initial-state_shift_in_r²SCAN_eV": -0.26, "of_which_the_change_from_the_perfect_film_eV": -0.08, "shift_with_the_hole_eV": {"r²SCAN": -0.63, "LAK": -0.67, "HSE06": -0.71}}, {"line": "Zn 2p of atom 63", "is": "a metal with a share of the trapped electrons", "neighbours": "O at 2.00, 2.09 and 2.17 Å; nearest metal Ga at 2.44 Å", "from_the_defect_Å": 5.45, "in_the_perfect_film": "O at 1.90, 1.92, 2.09 and 2.18 Å; nearest metal Zn at 2.75 Å", "moved_from_there_Å": 0.45, "s_electrons_gained_in_r²SCAN": 0.08, "initial-state_shift_in_r²SCAN_eV": 0.61, "of_which_the_change_from_the_perfect_film_eV": 0.36, "shift_with_the_hole_eV": {"r²SCAN": 0.08, "LAK": 0.03, "HSE06": 0.0}}], "other_atoms_within_4_Å": {"columns": "the atom (and its neighbours), its distance from the defect in Å, its initial-state shift in r²SCAN, and the change in that from the perfect film, in eV", "rows": ["Zn 39 (4 O and 1 H, was 4 O) 1.71 0.69 0.43", "Zn 62 (4 O) 2.42 0.22 -0.21", "O 120 (Ga3Zn, was Ga2Zn) 2.47 0.36 0.46", "O 124 (Ga2Zn2, was Ga2Zn) 2.49 0.29 0.06", "O 98 (Ga2Zn) 2.49 -0.13 -0.30", "O 142 (GaZn2) 2.93 -0.40 -0.07", "O 110 (Ga2Zn) 2.97 0.00 -0.07", "Zn 42 (3 O, was 4 O) 3.03 0.61 0.36", "O 73 (Ga3) 3.12 0.24 -0.03", "O 128 (GaZn3) 3.32 0.27 0.19", "O 138 (GaZn3) 3.34 0.50 0.08", "Zn 68 (4 O) 3.53 0.17 0.20", "O 106 (Ga2Zn2) 3.59 0.38 -0.08", "Ga 1 (4 O) 3.66 -0.02 -0.44", "Ga 15 (4 O) 3.79 -0.06 0.20", "O 145 (Ga2Zn) 3.86 0.03 0.19", "Ga 0 (5 O) 3.89 0.08 0.18", "O 159 (GaZn2) 3.94 0.14 0.15"]}, "initial-state_shifts_in_r²SCAN_of_the_cell's_89_O": {"mean_change_from_the_perfect_film_of_the_12_within_4_Å_eV": -0.05, "greatest_eV": {"here": 1.08, "at_the_same_sites_in_the_perfect_film": 1.13}, "number_over_+0.8_eV": {"here": 2, "at_the_same_sites_in_the_perfect_film": 2}}, "rough_addition_to_the_shifts_beside_the_defect_if_it_were_alone,_with_no_background_or_free_carriers,_as_a_point_charge_in_the_film's_calculated_static_permittivity_eV": -0.25, "mean_seconds_for_one_hole_on_16_vCPUs,_with_the_last_two_starting_from_r²SCAN's_orbitals": {"the start in PBEsol": 251, "r²SCAN": 326, "LAK": 346, "HSE06": 2808}, "run_times": ["r²SCAN ground state, with core levels and field gradients, in VASP, 2 runs (162 atoms): 352 to 656 s each on 16 vCPUs (AMD EPYC, Intel Xeon).", "single points with a core hole in r²SCAN, then LAK, then HSE06, in VASP, 4 runs (162 atoms): 3,177 to 4,482 s each on 16 vCPUs (AMD EPYC, Intel Xeon).", "LAK ground state, with core levels and field gradients, in VASP (162 atoms): 585 s on 16 vCPUs (AMD EPYC).", "HSE06 ground state, with core levels and field gradients, in VASP (162 atoms): 4,643 s on 16 vCPUs (AMD EPYC)."]}